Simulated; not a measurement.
{"formula": "Mn2Pd3Sb", "space_group": "P-3m1", "property": "Mössbauer parameters", "of": {"nucleus": "121Sb"}, "method": {"name": "r²SCAN", "program": "dft", "known_error": "In our tests its isomer shifts missed 16 measured ones by 0.5 mm/s on average, and its quadrupole couplings missed 83 measured ones of various elements, three of them Sb's, by 10% in the median."}, "notes": ["The parameters are for atoms at rest. Velocities are for the γ ray of 37.13 keV. The coupling is eQVzz, for the ground level's tabulated quadrupole moment Q of −543 mb (Stone, IAEA, INDC(NDS)-0833, 2021).", "The hyperfine field rests on the calculated magnetic order, leaves out its orbital and dipolar parts, and isn't given as a value. At Sb in Pd₂MnSb it was 15% too large (Phys. Rev. C 13, OSTI 7362589).", "The isomer shift is against InSb, from the density at the nucleus by a straight line that is fitted to the measured shifts of 16 sites. In our tests that line put InSb itself at +0.47 mm/s, and not at zero. How well it ranks similar crystals hasn't been tested.", "Spin–orbit coupling is left out, which can move the gradients at and beside Sb. In our tests it moved some heavy elements' by next to nothing, and Bi's in Bi₂Se₃ by over half.", "The gradients are those of the magnetic state, whose order, uneven filling of the orbitals or slight distortion can give a site a gradient or an asymmetry that the structure's symmetry forbids.", "The remaining notes are on the crystal's structure and ground state.", "r²SCAN can give a metal moments that are too large, or that the real one lacks, and can choose the wrong order.", "r²SCAN's large moments on Mn made several metals' volumes over 5% too large in our tests."], "caution": "Some of these results are doubtful; see the notes after them.", "values": {"sites": {"Sb": {"isomer_shift_mm_per_s": 1.8, "quadrupole_coupling_mm_per_s": -0.11, "contact_hyperfine_field_T": null}}}, "structure": {"cell": {"a": 4.487, "c": 11.093}, "sites": [["Mn", "1a", 0, 0, 0], ["Mn", "1b", 0, 0, 0.5], ["Mn", "2d", "1/3", "2/3", 0.1576], ["Pd", "2c", 0, 0, 0.2446], ["Pd", "2d", "1/3", "2/3", 0.4184], ["Pd", "2d", "1/3", "2/3", 0.9196], ["Sb", "2d", "1/3", "2/3", 0.6713]], "relaxed_in": "r²SCAN", "starting_structure": "a calculated one from the Alexandria database"}, "ground_state": {"method": "r²SCAN", "program": "dft", "energy_above_hull_meV_per_atom": 48, "magnetic_order": "ferrimagnetic"}, "notes_on_the_results": {"notes": ["At Sb, a coarser mesh of k-points changes the quadrupole coupling by 0.03 mm/s.", "So its gradient, in 10²¹ V/m², isn't given as a value: Vzz = +0.26 along c (towards a neighbouring Pd) and η = 0.", "At Sb the calculation gives a contact hyperfine field of +44.5 T, counted as positive along the crystal's net spin moment.", "By Löwdin's projections, Sb's valence shell holds 1.60 s and 3.75 p electrons, of which the p orbital along the axis of Vzz holds 1.25 electrons, and the two across it 1.25 each on average. These counts move charge from anions to cations, so they compare only between sites with like neighbours, and to about 0.03 electron. In our tests an imbalance of under 0.2 electron followed the gradient poorly. In a few test crystals an s electron was worth about −19 mm/s of shift, and a p electron +1."]}, "run_times": {"this_property": ["r²SCAN single point with electric field gradients, 2 runs (12 atoms, spin-polarised): 72 s (605 k-points) and 89 s (1,125 k-points) on 16 vCPUs (Intel Xeon).", "r²SCAN single point (12 atoms, 605 k-points, spin-polarised): 25 s on 16 vCPUs (AMD EPYC).", "Together these used 50 vCPU-minutes."]}}